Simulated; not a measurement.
{"series": "cyclo[C(CH2CH3)(SiH3)CHCHCHCH]* → cyclo[C(CH2CH3)(SiH2)CHCHCHCH]* + H*, on the clean faces of conductors", "what_changes": "the face", "about": "These values are gathered from the members' own records, and the series may have further members that aren't given here. A pair of members is compared in the methods that have both. The methods disagree on it if two put it in opposite orders, each by more than any stated margin, and it's otherwise too close to tell if one is within that margin. Signs are counted likewise. A percentage is null where the mean size is within the margin. Agreement between methods doesn't show that they're right.", "quantities": [{"quantity": "the reaction's energy, in eV", "methods_and_checks": ["Plane-wave PAW DFT. rev-vdW-DF2 made the structures and vibrations, from starts that learned potentials proposed, and r²SCAN+rVV10, optB88-vdW and RPBE are single points on those structures. optB88-vdW is close kin to rev-vdW-DF2, so their agreement shows little, and RPBE has no dispersion, so it binds large fragments too weakly. A star marks what is adsorbed. Each fragment is alone in its cell on a clean face, where a film that grows is crowded and rough. Energies are electronic, with no zero-point energy unless they say so. Against 9 binding energies of H, O and small molecules on Ru, Rh and Ir, derived from measurements, the mean absolute error was 0.33 eV (29% of the mean size) in rev-vdW-DF2, 0.49 (43%) in r²SCAN+rVV10, 0.33 (29%) in optB88-vdW and 0.29 (25%) in RPBE. In rev-vdW-DF2, all of them were too strong. RPBE's error is mostly that of NH₃ and two alkanes, which it binds too weakly or not at all. In rev-vdW-DF2, 7 differences between them of over 0.2 eV (0.61 on average) were 25% off, and 100% had the right sign. So rev-vdW-DF2 missed our pass mark (0.2 eV and 25%, with differences under 50% off and 85% right in sign). Trends between faces are barely tested. No measured case had a halogen, a precursor or a large ligand, or was on Mo or a compound."], "members": [{"member": "CoSi₂(110)", "rev-vdW-DF2": -0.61, "r²SCAN+rVV10": -0.68, "optB88-vdW": -0.72, "RPBE": -0.46}, {"member": "CoSi₂(111)", "note": "cyclo[C(CH2CH3)(SiH3)CHCHCHCH]* is taken as it lands from the gas, with no full bond from its Si to the slab. A form with one may be much lower, and may be the one in which it lands on another face.", "rev-vdW-DF2": -1.06, "r²SCAN+rVV10": -1.58, "optB88-vdW": -0.71, "RPBE": -0.56}, {"member": "CsCl-type RuSi(110)", "rev-vdW-DF2": -0.04, "r²SCAN+rVV10": -0.03, "optB88-vdW": -0.04, "RPBE": -0.03}, {"member": "IrSi(011)", "note": "cyclo[C(CH2CH3)(SiH3)CHCHCHCH]* is taken as it lands from the gas, with no full bond from its Si to the slab. A form with one may be much lower, and may be the one in which it lands on another face.", "rev-vdW-DF2": -1.47, "r²SCAN+rVV10": -1.77, "optB88-vdW": -1.2, "RPBE": -1.32}, {"member": "NiSi(010)", "rev-vdW-DF2": -0.48, "r²SCAN+rVV10": -0.55, "optB88-vdW": -0.51, "RPBE": -0.46}, {"member": "NiSi(111)", "note": "cyclo[C(CH2CH3)(SiH3)CHCHCHCH]* is taken as it lands from the gas, with no full bond from its Si to the slab. A form with one may be much lower, and may be the one in which it lands on another face.", "rev-vdW-DF2": -0.89, "r²SCAN+rVV10": -0.97, "optB88-vdW": -0.78, "RPBE": -0.84}, {"member": "NiSi₂(111)", "note": "cyclo[C(CH2CH3)(SiH3)CHCHCHCH]* is taken as it lands from the gas, with no full bond from its Si to the slab. A form with one may be much lower, and may be the one in which it lands on another face.", "rev-vdW-DF2": -0.75, "optB88-vdW": -0.69, "RPBE": -0.63}, {"member": "δ-Ni₂Si(100)", "rev-vdW-DF2": -0.19, "r²SCAN+rVV10": -0.22, "optB88-vdW": -0.03, "RPBE": -0.11}]}, {"quantity": "the barrier, as the rise from the reactants to the highest of them, the top and the products, in eV", "methods_and_checks": ["Plane-wave PAW DFT. rev-vdW-DF2 made the structures and vibrations, from starts that learned potentials proposed, and r²SCAN+rVV10, optB88-vdW and RPBE are single points on those structures. optB88-vdW is close kin to rev-vdW-DF2, so their agreement shows little, and RPBE has no dispersion, so it binds large fragments too weakly. A star marks what is adsorbed. Each fragment is alone in its cell on a clean face, where a film that grows is crowded and rough. Energies are electronic, with no zero-point energy unless they say so. Against 15 barriers of small molecules on Ru, Rh, Ir and NiAl, derived from measurements (three are those of functionals that match molecular beams, one of them RPBE), the mean absolute error was 0.41 eV (46% of the mean size) in rev-vdW-DF2, 0.50 (55%) in r²SCAN+rVV10, 0.35 (39%) in optB88-vdW and 0.16 (18%) in RPBE. On average rev-vdW-DF2 put the 7 from the gas 0.56 eV (77%) too low, the 5 splittings on the surface 0.29 eV (31%) too low and the 3 recombinations 0.28 eV (22%) too high. In rev-vdW-DF2, 29 differences between them of over 0.2 eV (0.87 on average) were 58% off, and 86% had the right sign. So rev-vdW-DF2 missed our pass mark (0.2 eV and 25%, with differences under 50% off and 85% right in sign). RPBE met it. Trends between faces are barely tested. No measured case had a halogen, a precursor or a large ligand, or was on Mo or a silicide."], "members": [{"member": "CoSi₂(110)", "note": "On PET-MAD the molecule broke as it landed in 47 of 112 tries, so it probably also has a faster way to split than this one.", "r²SCAN+rVV10": 1.14, "optB88-vdW": 0.84, "RPBE": 1.34}, {"member": "CoSi₂(111)", "note": "cyclo[C(CH2CH3)(SiH3)CHCHCHCH]* is taken as it lands from the gas, with no full bond from its Si to the slab. A form with one may be much lower, and may be the one in which it lands on another face.", "rev-vdW-DF2": 0.38, "r²SCAN+rVV10": 0.05, "optB88-vdW": 0.66, "RPBE": 1.06}, {"member": "CsCl-type RuSi(110)", "note": "On PET-MAD the molecule broke as it landed in 38 of 112 tries, so it probably also has a faster way to split than this one.", "rev-vdW-DF2": 0.27, "r²SCAN+rVV10": 0.32, "optB88-vdW": 0.28, "RPBE": 0.3}, {"member": "IrSi(011)", "note": "cyclo[C(CH2CH3)(SiH3)CHCHCHCH]* is taken as it lands from the gas, with no full bond from its Si to the slab. A form with one may be much lower, and may be the one in which it lands on another face. On PET-MAD the molecule broke as it landed in 21 of 112 tries, so it probably also has a faster way to split than this one.", "rev-vdW-DF2": 0.98, "r²SCAN+rVV10": 0.94, "optB88-vdW": 1.13, "RPBE": 1.07}, {"member": "NiSi(010)", "rev-vdW-DF2": 0.07, "r²SCAN+rVV10": 0.1, "optB88-vdW": 0.07, "RPBE": 0.08}, {"member": "NiSi(111)", "note": "On the lowest proposed path DFT found no saddle, and its start relaxed straight to the products. cyclo[C(CH2CH3)(SiH3)CHCHCHCH]* is taken as it lands from the gas, with no full bond from its Si to the slab. A form with one may be much lower, and may be the one in which it lands on another face.", "rev-vdW-DF2": 0.22, "r²SCAN+rVV10": 0.13, "optB88-vdW": 0.29, "RPBE": 0.08}, {"member": "NiSi₂(111)", "note": "cyclo[C(CH2CH3)(SiH3)CHCHCHCH]* is taken as it lands from the gas, with no full bond from its Si to the slab. A form with one may be much lower, and may be the one in which it lands on another face.", "rev-vdW-DF2": 1.08, "r²SCAN+rVV10": 1.12, "optB88-vdW": 1.14, "RPBE": 0.71}, {"member": "δ-Ni₂Si(100)", "note": "On PET-MAD the molecule broke as it landed in 15 of 112 tries, so it probably also has a faster way to split than this one.", "rev-vdW-DF2": 0.02, "r²SCAN+rVV10": 0.01, "optB88-vdW": 0.03, "RPBE": 0.02}]}]}